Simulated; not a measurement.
{"title": "Selective deposition: the packing of a layer of BuSH [butanethiol] on bare TiC(100)", "series": [{"series": "Selective deposition: a layer of BuSH [butanethiol] on each surface", "what_changes": "the surface"}, {"series": "Selective deposition: a layer of each inhibitor on bare TiC(100)", "what_changes": "the inhibitor"}], "layer": "a layer of C₄H₉S and H from BuSH, held by S–C bonds", "equation": "BuSH → C₄H₉S* + H*", "notation": "A star marks what is bound to the surface. The bonds to the face that are named or listed are only those of each molecule's largest fragment.", "method": {"slab": "The slab was cut from the bulk crystal, with 4 atomic layers. The lowest 2 are held at the bulk's places. For this record DFT relaxed all but the 52 held atoms of the slab's 104 (Ti₅₂C₅₂), in a periodic cell of 11.02 by 11.02 Å at 90° (1.21 nm²) that is 27.5 Å high.", "dft": "Plane-wave PAW DFT, with a cutoff of 510 eV (around which the plane waves fade out), a 2×2 mesh of k-points shifted from Γ by 0.5 and 0.5 of a step, Gaussian smearing of 0.2 eV and a dipole correction. Each gas is one molecule in a box, at the same cutoff. Structures were converged on r²SCAN+rVV10's own forces, nearly always to 0.04 eV/Å, and to 0.1 unless a doubt says otherwise, by our optimiser, in which a learned potential only chooses the next point. Each energy is then a single point with a search for lower electronic states, magnetic ones included. The values in optB88-vdW, rev-vdW-DF2 and RPBE are such single points on r²SCAN+rVV10's structures, and not those methods' own minima or saddles. RPBE has no dispersion term, so can put a state that dispersion binds, as it does a large adsorbed molecule, far too high.", "form": "Its form is the product of a first reaction on the clean face: scission of its S–H bond.", "search": "Molecules were added one at a time, from 333 starts in all, which the potential PET-MAD (PET-MAD-S 1.6, learned from r²SCAN without spin), with D3(BJ) added, relaxed and ranked. In that search each took the lowest site that was left, and the earlier ones kept theirs, though DFT may have preferred other sites at each coverage. The best were also annealed from 450 K with a second learned potential. At each listed coverage DFT took a few steps from the best few of each search, and relaxed the lowest. A lower packing may exist."}, "known_errors": ["This method's transition states missed our check against measurements: r²SCAN+rVV10 put 18 of 19, mostly of small molecules on silicon and metals, lower against the gas than experiments do, and was off by 0.38 eV on average (76% of their mean size, or 3.7 decades in a rate at 250 °C), and rev-vdW-DF2 by 0.30 eV (59%). A second check judged r²SCAN+rVV10's mean errors by pass marks that we fixed beforehand. Its measurements are mostly of small molecules, and its desorptions mostly of weakly bound ones, near 200 K. The 55 free-energy barriers to desorption from metals were 22% off, mostly too high, which passes, but is no better than guessing one value for all (rev-vdW-DF2 was 30% off, mostly too low, and misses). Without Au and Ag r²SCAN+rVV10's error is 32%, which would miss. The 31 on bare oxides and graphite were 18% off, which passes (rev-vdW-DF2 was 29% off, and misses). The 20 prefactors of desorption were 1.5 decades off, mostly too high, which only just passes, but is no better than guessing one value for all. The 16 free-energy barriers to a first reaction on metals were 26% off, mostly too low, which misses (rev-vdW-DF2 was 26% off, mostly too low, and misses). The 14 free-energy barriers to a layer's decomposition on metals were 51% off, mostly too high, which misses, and is no better than guessing one value for all (rev-vdW-DF2 was 50% off, and misses). The worst was four times too high, in a perfect layer that left its fragments no free site, and 3 more layers gave no value. The 10 chances that a precursor reacts at a collision were 4.2 decades off, too high in 8, which misses, and is no better than guessing one value for all (rev-vdW-DF2 was 4.0 decades off, too high in 8, and misses). About half of those references are our estimates from the dose that saturates a face, whereas the calculation is for its best site. The 12 chances that H₂ or CH₄ reacts at a collision with a metal were 1.6 decades off, too high in 12, which passes (rev-vdW-DF2 was 1.0 decades off, too high in 10, and passes). The 43 full layers' densities were 27% off, which misses. On metals the outcome was right for 42 of 43 molecules that react on heating, and 18 of 27 that leave whole, which misses. Another 5 of its slowest cases hadn't ended. No rate was checked for a precursor of Mo, Ru or Hf, on a native oxide, or for any precursor on a layer.", "Of 30 random early layers that were searched again, twice as hard and from another seed, 28 (nine on conductors) were compared in r²SCAN+rVV10, as the other two had since been given another form. The full layer's count changed in 10 (36%), by one molecule in seven and by two in three, so its density is rough. At the same coverage the mean energy of adding moved by 0.05 eV on average (4% of its mean size), either way. The first molecule's moved by over 0.1 eV in five, and by 0.69 eV (32%) at most.", "Every molecule takes one form, that of the first on the clean face, and counts only if it lies about as close to the face as that. Later reactions, such as further bonds to the face or cross-links, are left out, as are the barriers to adding each molecule. The cell holds a whole number of molecules, so the density comes in steps of 0.82 per nm². A real layer has disorder and gaps that so small a cell can't show.", "Energies are electronic ones, extrapolated to no smearing, with no zero-point, thermal or entropy terms and no spin–orbit coupling. They hold for this slab and coverage, and the slab's size wasn't varied for this case.", "These are calculated steps on ideal slabs, and no forecast of whether or where a film grows, even where the methods agree. A rule that we built on such steps called 22 of 50 published cases of selective deposition rightly (44%), where always saying “no selectivity” gets 25."], "coverages": {"about": "An energy of adding is the equation's, for each molecule that was added since the row before, and is negative where that is favourable. Heights are those of each molecule's top atom above the clean face's four highest heavy atoms. The hidden share and the widest opening (a circle's diameter) are of the molecules' van der Waals spheres, seen from straight above. The spacing is the mean distance to the nearest molecule's foot. Charges are Bader's, for each molecule's largest fragment. All but the energies are r²SCAN+rVV10's.", "in_order": [{"molecules": 0, "per_nm2": 0.0, "dipole_e_Å": -0.26, "work_function_eV": 4.46}, {"molecules": 1, "per_nm2": 0.8, "energy_of_adding_eV": {"r²SCAN+rVV10": -1.64, "rev-vdW-DF2": -1.45, "optB88-vdW": -1.45, "RPBE": -0.17}, "bonds_to_the_face": {"S–Ti": {"for_each_molecule": 2.0, "mean_Å": 2.55}, "S–C": {"for_each_molecule": 1.0, "mean_Å": 1.79}}, "heights_Å": [5.2], "spacing_Å": 11.0, "hidden_share": 0.3, "widest_opening_Å": 6.5, "charge_e": -0.14, "dipole_e_Å": 0.31, "work_function_eV": 3.6}, {"molecules": 2, "per_nm2": 1.6, "bonds_to_the_face": {"S–Ti": {"for_each_molecule": 2.0, "mean_Å": 2.57}, "S–C": {"for_each_molecule": 1.0, "mean_Å": 1.79}}, "heights_Å": [4.9, 5.1], "spacing_Å": 5.5, "hidden_share": 0.6, "widest_opening_Å": 3.9, "charge_e": -0.17, "dipole_e_Å": 0.68, "work_function_eV": 3.06}, {"molecules": 3, "per_nm2": 2.5, "is": "the full layer", "bonds_to_the_face": {"S–Ti": {"for_each_molecule": 2.0, "mean_Å": 2.55}, "S–C": {"for_each_molecule": 1.0, "mean_Å": 1.8}}, "heights_Å": [5.0, 5.1, 5.4], "spacing_Å": 5.0, "hidden_share": 0.79, "widest_opening_Å": 2.4, "charge_e": -0.19, "dipole_e_Å": 0.95, "work_function_eV": 2.66}, {"molecules": 4, "per_nm2": 3.3, "is": "one more than the full layer", "bonds_to_the_face": {"S–Ti": {"for_each_molecule": 2.0, "mean_Å": 2.61}, "S–C": {"for_each_molecule": 1.0, "mean_Å": 1.79}}, "heights_Å": [5.0, 5.2, 6.0, 6.3], "spacing_Å": 4.4, "hidden_share": 0.9, "widest_opening_Å": 1.9, "charge_e": -0.19, "dipole_e_Å": 1.16, "work_function_eV": 2.35}]}, "full_layer": {"criterion": "By our own criterion the layer is full once further molecules would each gain over 0.5 eV less than the first, on average. That is the least limit that we use.", "molecules": 3, "per_nm2": 2.5, "count_by_each_method_among_the_listed_coverages": {"r²SCAN+rVV10": 3, "rev-vdW-DF2": 3, "optB88-vdW": 3, "RPBE": 2}}, "values": [{"quantity": "the energy of adding the first molecule", "eV": {"r²SCAN+rVV10": -1.64, "rev-vdW-DF2": -1.45, "optB88-vdW": -1.45, "RPBE": -0.17}, "agreement": "The slab's 3 methods with dispersion agree on the sign, and span 0.19 eV, or 12% of r²SCAN+rVV10's value. RPBE, without dispersion, has the same sign as r²SCAN+rVV10."}, {"quantity": "the mean energy of adding a molecule, up to the full layer", "eV": {"r²SCAN+rVV10": -1.45, "rev-vdW-DF2": -1.31, "optB88-vdW": -1.35, "RPBE": 0.14}, "agreement": "The slab's 3 methods with dispersion agree on the sign, and span 0.14 eV, or 10% of r²SCAN+rVV10's value. RPBE, without dispersion, has the opposite sign to r²SCAN+rVV10."}], "notes": ["On a 3×3 mesh of k-points, r²SCAN+rVV10 moves the first molecule's energy by -0.12 eV (7%).", "On a 3×3 mesh of k-points, r²SCAN+rVV10 moves the full layer's mean energy by -0.02 eV (2%)."], "structure": {"about": "The full layer as r²SCAN+rVV10 relaxed it, in Å, without the hydrogens on carbon. The vacuum lies along +z.", "cell_in_the_plane": [[11.02, 0.0], [0.0, 11.02]], "molecules": ["C 7.34 4.30 16.97; C 7.93 2.90 17.08; C 7.70 2.04 15.83; C 6.23 1.93 15.50; S 5.83 0.67 14.23", "C 6.88 8.61 16.72; C 5.35 8.65 16.66; C 4.80 7.67 15.64; C 3.29 7.75 15.50; S 2.57 6.58 14.27", "C 11.96 2.81 16.30; C 11.44 4.22 16.58; C 10.58 4.73 15.43; C 10.19 6.18 15.57; S 9.08 6.82 14.25"], "atoms_of_the_face_that_they_are_bonded_to": "Ti 9.30 8.54 12.40; Ti 0.86 6.74 12.37; Ti 4.16 0.90 12.40; Ti 3.37 5.00 12.39; Ti 6.85 10.14 12.39; Ti 7.63 5.88 12.39; C 0.42 8.91 12.57; C 2.98 7.21 12.64; C 4.66 9.73 12.50; C 6.37 1.29 12.64; C 5.52 5.47 12.57; C 9.76 6.33 12.66"}, "run_times": ["search for a layer's packing with the learned potential PET-MAD and D3(BJ), 6 runs (119 to 194 atoms): 197 to 743 s each on 32 vCPUs (Intel Xeon).", "r²SCAN+rVV10 relaxation, with the learned potential PET-MAD choosing the steps, 3 runs (104 to 134 atoms): 157 to 306 s each on 16 vCPUs (Intel Xeon).", "r²SCAN+rVV10 single point, with a search for lower electronic states, 12 runs (104 to 194 atoms): 299 to 2,217 s each on 16 vCPUs (AMD EPYC, Intel Xeon).", "anneals by molecular dynamics, and relaxations with a learned potential, and not DFT, 6 runs (119 to 194 atoms): 133 to 215 s each on one shared H100.", "r²SCAN+rVV10 start of a relaxation, with the learned potential PET-MAD choosing the steps, 30 runs (119 to 194 atoms): 80 to 619 s each on 16 vCPUs (AMD EPYC, Intel Xeon).", "r²SCAN+rVV10 relaxation of a molecule in the DFT code, with the learned potential PET-MAD choosing the steps (15 atoms): 36 s on 8 vCPUs (AMD EPYC).", "r²SCAN+rVV10 single point of a molecule in the DFT code, with a search for lower electronic states (15 atoms): 39 s on 8 vCPUs (AMD EPYC).", "search for a layer's weakest molecule with the learned potential PET-MAD and D3(BJ) (149 atoms): 79 s on 16 vCPUs (AMD EPYC).", "rev-vdW-DF2 single point, with a search for lower electronic states, 6 runs (104 to 164 atoms): 201 to 960 s each on 16 vCPUs (AMD EPYC, Intel Xeon).", "optB88-vdW single point, with a search for lower electronic states, 6 runs (104 to 164 atoms): 295 to 837 s each on 16 vCPUs (AMD EPYC, Intel Xeon).", "RPBE single point, with a search for lower electronic states, 6 runs (104 to 164 atoms): 250 to 1,360 s each on 16 vCPUs (AMD EPYC, Intel Xeon).", "rev-vdW-DF2 single point of a molecule in the DFT code, with a search for lower electronic states (15 atoms): 28 s on 8 vCPUs (AMD EPYC).", "optB88-vdW single point of a molecule in the DFT code, with a search for lower electronic states (15 atoms): 29 s on 8 vCPUs (AMD EPYC).", "RPBE single point of a molecule in the DFT code, with a search for lower electronic states (15 atoms): 17 s on 8 vCPUs (AMD EPYC)."]}